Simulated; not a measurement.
{"formula": "CsIrTe2", "space_group": "R3m", "property": "spin–orbit splittings at the band edges", "method": {"name": "r²SCAN with spin–orbit coupling", "program": "dft", "known_error": "In our tests on 11 semiconductors with no atom heavier than tellurium, r²SCAN's split-off energies were typically 5% under the measured ones (in Carrier and Wei, arXiv:cond-mat/0403409), while its gaps are usually too narrow, and its spin splittings have had only one test against measurement (Sakano et al., arXiv:1205.3005)."}, "notes": ["The bands, and so the gap, were made self-consistent with spin–orbit coupling, with no atom moved.", "Coordinates of k are in the reciprocal axes of the conventional cell.", "The remaining notes are on the crystal's structure and ground state.", "Without spin–orbit coupling, a narrow gap in r²SCAN+rVV10 of a compound of Sb, Te, Hg or Tl can be too wide as well as too narrow.", "With spin–orbit coupling a gap in r²SCAN+rVV10 is usually too narrow, so it needn't be nearer the real one than the gap without."], "structure": {"cell": {"a": 4.127, "c": 24.722}, "sites": [["Cs", "3a", 0, 0, 0], ["Ir", "3a", 0, 0, 0.1683], ["Te", "3a", 0, 0, 0.5527], ["Te", "3a", 0, 0, 0.7834]], "relaxed_in": "r²SCAN+rVV10", "starting_structure": "a calculated one from the Alexandria database"}, "values": {"r²SCAN_gap_without_the_coupling_eV": 1.2, "r²SCAN_gap_with_the_coupling_eV": 1.0, "valence_top_at": "near k = (0.01, 0.13, 0.72)", "conduction_bottom_at": "near k = (0, 0.23, 0.85)", "valence_spin_splitting_meV": 18, "conduction_spin_splitting_meV": 37}, "ground_state": {"method": "r²SCAN+rVV10", "program": "dft", "energy_above_hull_meV_per_atom": 59, "magnetic_order": "none"}, "notes_on_the_results": {"notes": ["Without the coupling, neither edge is a threefold level that lies clear of the other bands, so no split-off energy is given.", "Spins at the valence edge: the band's two branches lie 18 meV apart. The edge is a valley away from the k-points at which time reversal makes them meet, so it has no linear coefficient.", "Spins at the conduction edge: the band's two branches lie 37 meV apart. The edge is a valley away from the k-points at which time reversal makes them meet, so it has no linear coefficient."]}, "run_times": {"this_property": ["r²SCAN single point, 2 runs (4 atoms): 5 s (100 k-points) and 10 s (392 k-points) on 4 vCPUs (Intel Xeon).", "r²SCAN single point with band energies, 4 runs (4 atoms, 100 k-points): from 5 s (bands at 15 k-points) to 14 s (bands at 52 k-points) on 4 vCPUs (Intel Xeon), summing to 37 s.", "r²SCAN+SOC single point with band energies (4 atoms, 100 k-points, with a search for the band edges over many further k-points): 14 s on 16 vCPUs (Intel Xeon).", "Together these used 7.2 vCPU-minutes."]}}